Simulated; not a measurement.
{"formula": "Tl2AgTaS4", "space_group": "P2_1/c", "property": "refractive index and optical absorption", "method": {"name": "r²SCAN+rVV10 by independent particles, moved to HSE06's gap, without excitons, local fields, phonons or spin–orbit coupling", "program": "dft", "known_error": "In our tests on 54 crystals with direct gaps over 1.2 eV, it missed the refractive index measured below the gap by 3% on average, while Abbe numbers were about a quarter too high, and absorption near the edge was often only half the measured."}, "notes": ["If p, d or f levels of Tl form a band edge, spin–orbit coupling mixes them, which can shrink the spread between polarisations.", "The onsets share the error of HSE06's gap. In our tests on nine compounds of Cu with an early transition metal, HSE06 was usually too wide, by 0.3 eV on average, and in two such oxides of Ag it was within 0.25.", "Coordinates of k are in the reciprocal axes of the conventional cell.", "The remaining notes are on the crystal's structure and ground state.", "r²SCAN+rVV10 puts Cu's and Ag's filled d levels too high, so such a compound's gap is typically 0.6 to 1.1 eV too narrow, and can close."], "caution": "Some of these results are doubtful; see the notes after them.", "structure": {"cell": {"a": 7.923, "b": 10.413, "c": 12.715, "beta": 127.73}, "sites": [["Tl", "4e", 0.0979, 0.2261, 0.4916], ["Tl", "4e", 0.1577, 0.5037, 0.7705], ["Ag", "4e", 0.4033, 0.51, 0.2819], ["Ta", "4e", 0.4274, 0.7263, 0.5452], ["S", "4e", 0.2169, 0.5691, 0.5332], ["S", "4e", 0.2189, 0.191, 0.7817], ["S", "4e", 0.3122, 0.5778, 0.06], ["S", "4e", 0.385, 0.7363, 0.3521]], "relaxed_in": "r²SCAN+rVV10", "starting_structure": "a measured one from the Crystallography Open Database"}, "values": {"refractive_index_at_long_wavelengths": 2.62, "electronic_permittivity": 6.87, "refractive_index_at_589_nm": 2.86, "refractive_index_at_589_nm_by_polarisation": {"perpendicular to the bc plane": 2.81, "along b": 2.84, "along c": 2.92}, "birefringence_at_long_wavelengths": 0.055, "birefringence_at_589_nm": 0.108, "abbe_number": 7.7, "onset_of_direct_absorption_at_1_per_μm_eV": 2.82, "onset_above_band_gap_eV": 0.02, "onset_of_direct_absorption_at_10_per_μm_eV": 3.17, "direct_absorption_at_589_nm_per_μm": 0, "efficiency_of_an_ideal_solar_cell_0.5_μm_thick_by_direct_absorption_percent": 6.6}, "ground_state": {"method": "r²SCAN+rVV10", "program": "dft", "energy_above_hull_meV_per_atom": 0, "magnetic_order": "none"}, "notes_on_the_results": {"notes": ["Every transition is moved up by 0.57 eV, which makes the least direct gap 2.82 eV, as in HSE06. The band gap in HSE06 is 2.80 eV, and without phonons nothing is absorbed between the two.", "The transition across r²SCAN+rVV10's least direct gap, at a point near k = (0.41, 0.02, 0.03), is allowed: its Kane energy 2|p|²/m is 1.01 eV, as a mean over polarisations.", "Some polarisation reaches 1 per μm at 2.82 eV, and at 3.03 eV all of them do, a spread of 0.21 eV. The first polarisation lies at 16° from c and the last along b, 90° apart.", "Up to 10 eV, the mean ε₂, smoothed by 0.1 eV, has peaks of 9.3 at 4.7 eV and 9.2 at 6.1 eV.", "Sunlight (AM1.5G) offers 3.1 mA/cm² above the band gap of 2.80 eV, of which a film 500 nm thick on a mirror, with no reflection at its front, absorbs 2.9. With only the radiative loss of a perfect absorber with that gap, a film's efficiency would be 6.6%.", "Spin–orbit coupling, which is left out, narrows the least direct gap by 0.06 eV, and may move the onsets by as much."]}, "run_times": {"this_property": ["HSE06 single point with band energies (32 atoms, 12 k-points, bands at 9 k-points): 68 s on 32 vCPUs (AMD EPYC).", "r²SCAN+rVV10 single point with independent-particle optics (32 atoms, 24 k-points, 333 bands, k·p interpolation between the k-points): 60 s on 16 vCPUs (AMD EPYC).", "r²SCAN+rVV10 single point with independent-particle optics (32 atoms, 24 k-points, 1 k-point for the optics, 76 empty bands): 37 s on 16 vCPUs (AMD EPYC).", "Together these used 62 vCPU-minutes."]}}